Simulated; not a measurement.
{"formula": "SrLa2MgN", "space_group": "P4/mmm", "property": "magnetic ground state among collinear orders", "method": {"name": "r²SCAN+rVV10", "program": "dft", "known_error": "On metals with no moment on V to Ni or in an f shell in our tests, it told rightly whether a magnet has a net moment or is an antiferromagnet in 4 of 7, gave moments to 7 of 18 that have no magnetic order, and made weak magnets' moments several times too large. Its competing phases and elements may have used any of our builds. Put on one zero, their energies agreed within 0.13 meV per atom in nine of ten, but about one magnetic run in fifty ended in another state."}, "values": {"magnetic_order": "none", "kind_of_order_is_decided_in_this_method": true, "net_moment_μB_per_formula_unit": 0.0}, "structure": {"cell": {"a": 5.12, "c": 5.424}, "sites": [["Sr", "1a", 0, 0, 0], ["La", "2e", 0, 0.5, 0.5], ["Mg", "1c", 0.5, 0.5, 0], ["N", "1b", 0, 0, 0.5]], "relaxed_in": "r²SCAN+rVV10", "starting_structure": "a calculated one from the Alexandria database"}, "ground_state": {"method": "r²SCAN+rVV10", "program": "dft", "energy_above_hull_meV_per_atom": 91}, "notes_on_the_results": {"notes": ["No lower state came from starting with parallel or opposed spins."]}}